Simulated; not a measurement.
{"material": "amorphous SiO₂/largely crystalline HfO₂ with an oxide layer of 75% Al and 25% Ag", "family": "dipole layers between amorphous silica and largely crystalline hafnia", "design": {"dopant": "Al", "codopant": "Ag", "share": 25}, "added_cations_1e14_per_cm2": {"Ag": 1.81, "Al": 5.44}, "method": "Learned potentials made this structure. NEP89 quenched the two films, and PET-MAD relaxed them, and then, with every mass set to 25 u, melted the middle of the stack at 5000 K, held it at 3200 K for 4.5 ps, cooled it to 1400 K in 9 ps and then to 100 K, and relaxed it. r²SCAN at 500 eV (PAW, Γ point, dipole correction) then relaxed it for up to 12 steps, towards 0.12 eV/Å. Atoms tagged 0 stayed where the potentials put them, and those tagged 2 moved as one body. The undoped stacks' and crystalline oxides' values were calculated beforehand in the DFT code, with the same PAW files. A threshold shift is the vacuum step of a blank, which is the same stack with a layer of HfO₂, less this stack's.", "check_against_measurements": "This method missed its check: for six elements, differences between mean shifts were 0.32 V off, where 0.25 was allowed and predicting no change gives 0.44. That supports a large change's direction, and not its size. The other quantities are unchecked. No measured shift was compared for Ag. Measured with Al alone, in other stacks: +40 mV for each 10¹⁴/cm² (Suarez-Segovia et al., IEEE Electron Device Letters), and +0.12 V for 0.56 nm of its oxide (Zheng et al., IEEE Transactions on Electron Devices, 2022).", "limits": "There is no silicon channel, gate metal or fixed charge, and the layer was put at the interface by hand. The potentials have no explicit long-range electrostatics. PET-MAD's energies favour large dipoles more than r²SCAN's do, so it probably exaggerates differences between layers. The slab's free faces can set its gap. The melt's height is fixed by an assumed volume for each oxide, which the added thickness mostly repeats.", "note": "This is one small glass. Its step scatters from glass to glass by 0.6 to 1.2 V, depending on the layer, so only the mean of many is a prediction. A state's shares are as the DFT code divides it among the atoms, and another division would give other shares.", "zero_of_the_shifts": "The blank only adds HfO₂ to HfO₂, which should shift nothing, yet its vacuum step lies 0.26 ± 0.05 V from that of the stack with no layer, for an unknown cause. So the zero of these shifts is unsure by about that much, and those from the blank were mostly more negative than the measured ones.", "threshold_shift_of_all_cells_V": {"mean": -0.353, "standard_error": 0.078, "cells": 125, "mean_from_the_stack_with_no_layer": -0.095}, "r2SCAN": {"vacuum_step_hafnia_less_silica_eV": -2.334, "slab_gap_eV": 2.699, "highest_filled_state_shares": {"O": 0.48, "Si": 0.01, "Hf": 0.02, "Al": 0.01, "Ag": 0.48}, "lowest_empty_state_shares": {"O": 0.47, "Si": 0.0, "Hf": 0.48, "Al": 0.0, "Ag": 0.05}, "threshold_shift_V": 1.368, "largest_force_left_eV_per_angstrom": 0.113, "dopants": {"Ag": {"effective_coordination_number": 4.19, "oxygen_bond_angstrom": 2.538, "share_of_its_oxygens_on_Si": 0.5, "share_of_its_oxygens_on_Hf": 0.8}, "Al": {"effective_coordination_number": 3.9, "oxygen_bond_angstrom": 1.774, "share_of_its_oxygens_on_Si": 0.48, "share_of_its_oxygens_on_Hf": 0.52}}, "Si_O_Si_bridges": 39, "oxygens_on_one_Si": 18, "O_O_bonds": 0}, "HSE06_on_that_structure": {"vacuum_step_hafnia_less_silica_eV": -2.463, "slab_gap_eV": 3.811}, "structure_from_the_learned_potentials": {"cell_angstrom": [10.5, 10.5, 29.0], "elements": "O Si Si Si O O O Si O O O O O O O Si O O Si Si O O Si O O Si O O Si O Si O Si O Si O O O Si O O O O O Si Si O O O Si O O O O Si O O Si O O O O O Si O Si O Si Si Si O O O O Hf O O O Hf Hf O Hf O Hf Hf O O Hf O O O O Hf O O O O Hf Hf O O O Hf O O Hf O O O O Hf O Hf Hf O O Hf Hf Hf O O O O O O O O O Hf O O Hf Hf Hf Hf O O O O Hf O O O O Al O O O O O O Ag Al Al O O Ag Al Al Al O O", "tags": "000101011001010100111011011100010111100000010000100101010111101011000101121212111112222212121112122222221121222112121211212212111121221211222111111111111111111111", "positions_angstrom": [[7.743, 0.365, 5.816], [9.655, 6.299, 8.435], [7.18, 1.645, 6.691], [9.068, 6.902, 11.551], [1.966, 5.513, 6.018], [2.341, 3.375, 9.861], [10.245, 7.582, 7.65], [3.06, 8.215, 9.892], [2.449, 1.019, 11.044], [6.762, 8.245, 5.622], [7.498, 1.3, 8.269], [1.886, 7.276, 10.411], [8.402, 5.485, 7.784], [5.921, 8.633, 12.615], [0.429, 5.288, 8.357], [7.93, 0.9, 13.909], [3.124, 0.401, 7.043], [3.268, 7.054, 7.781], [3.691, 0.227, 11.652], [8.441, 4.443, 15.905], [2.057, 4.785, 12.104], [9.973, 4.476, 6.065], [2.517, 3.804, 13.266], [3.951, 3.042, 13.125], [5.882, 6.712, 7.609], [7.937, 4.412, 12.798], [8.478, 8.371, 11.868], [7.044, 9.789, 10.293], [1.796, 0.036, 7.913], [5.55, 1.588, 6.492], [4.544, 6.226, 8.367], [3.758, 9.218, 11.025], [3.195, 3.532, 8.459], [9.268, 6.664, 9.954], [10.344, 2.575, 12.668], [6.441, 6.366, 17.67], [1.319, 2.608, 13.377], [1.057, 1.199, 8.807], [6.973, 10.341, 8.818], [4.412, 6.795, 5.482], [4.245, 4.676, 7.985], [9.366, 8.758, 5.63], [4.045, 2.17, 8.568], [2.509, 4.554, 14.696], [7.913, 9.271, 6.211], [8.308, 4.665, 6.387], [7.144, 5.593, 5.584], [2.264, 9.379, 8.958], [5.059, 1.049, 11.668], [2.872, 6.86, 6.203], [5.365, 10.351, 8.46], [9.715, 3.534, 16.187], [7.734, 9.245, 7.86], [4.394, 7.074, 9.774], [6.051, 6.814, 5.997], [0.153, 2.196, 11.1], [7.751, 3.126, 6.361], [7.158, 9.315, 11.838], [7.566, 0.201, 12.536], [9.487, 3.947, 12.619], [10.476, 6.834, 12.365], [1.903, 3.441, 7.447], [7.941, 5.882, 12.127], [0.908, 4.65, 6.924], [7.648, 4.498, 14.438], [0.182, 9.886, 16.855], [0.64, 10.018, 6.942], [0.274, 8.526, 6.45], [4.538, 0.976, 7.61], [1.49, 1.992, 10.185], [1.712, 7.989, 5.812], [9.352, 1.633, 13.579], [9.073, 6.452, 18.988], [2.342, 5.853, 21.696], [6.988, 2.506, 18.714], [10.316, 2.358, 21.49], [2.761, 7.292, 13.005], [2.343, 9.354, 21.699], [3.582, 2.206, 19.633], [5.221, 5.882, 19.333], [9.626, 8.669, 16.888], [9.184, 4.827, 19.924], [0.764, 10.064, 15.368], [3.809, 9.352, 23.097], [6.473, 0.61, 21.995], [7.589, 2.361, 21.697], [5.061, 5.859, 21.512], [6.473, 7.608, 21.995], [1.798, 4.312, 17.397], [5.104, 0.606, 23.469], [8.67, 6.039, 16.143], [7.919, 4.11, 23.513], [2.605, 8.772, 19.001], [9.688, 0.651, 17.387], [3.685, 7.07, 19.67], [7.586, 9.359, 21.7], [7.278, 9.276, 17.847], [3.809, 2.352, 23.097], [9.066, 2.358, 23.077], [10.358, 7.608, 23.444], [7.918, 0.611, 23.512], [10.314, 5.857, 21.49], [3.808, 5.853, 23.094], [5.061, 9.358, 21.514], [4.426, 8.722, 17.819], [2.678, 0.381, 15.11], [2.661, 7.602, 23.513], [6.67, 0.73, 19.8], [2.661, 4.103, 23.512], [5.104, 7.604, 23.47], [1.229, 0.603, 21.978], [1.345, 9.885, 17.957], [2.204, 5.724, 18.893], [1.229, 4.103, 21.975], [6.784, 3.493, 12.179], [2.66, 0.602, 23.518], [5.56, 5.287, 16.163], [9.066, 5.857, 23.077], [0.464, 2.797, 17.696], [6.8, 4.305, 19.849], [10.359, 4.104, 23.446], [4.126, 5.66, 17.48], [10.356, 0.608, 23.445], [5.104, 4.106, 23.471], [2.244, 7.332, 17.493], [5.062, 2.36, 21.514], [3.818, 0.067, 19.536], [4.393, 0.796, 15.841], [5.662, 9.481, 19.208], [3.246, 8.917, 15.364], [2.344, 2.352, 21.699], [8.214, 7.358, 17.522], [1.228, 7.604, 21.975], [9.065, 9.357, 23.077], [4.188, 8.322, 13.612], [7.588, 5.858, 21.698], [1.256, 7.512, 19.891], [6.957, 1.39, 17.003], [7.919, 7.607, 23.512], [6.473, 4.108, 21.996], [10.314, 9.358, 21.49], [6.296, 7.656, 19.907], [0.667, 4.454, 19.692], [1.907, 2.052, 16.208], [1.673, 6.451, 11.919], [5.038, 2.544, 18.383], [6.521, 1.818, 14.247], [4.648, 3.482, 15.915], [3.342, 10.324, 13.241], [8.113, 10.352, 15.104], [4.845, 6.966, 15.219], [0.146, 8.409, 13.961], [8.046, 0.02, 16.811], [2.807, 3.614, 16.092], [1.726, 1.96, 19.047], [3.576, 4.351, 19.703], [9.554, 10.099, 19.563], [5.519, 2.403, 12.681], [3.725, 7.654, 16.542], [5.648, 1.96, 15.886], [9.043, 3.12, 18.817], [7.127, 3.974, 16.824]]}, "structure_after_r2SCAN": {"cell_angstrom": [10.5, 10.5, 29.0], "elements": "O Si Si Si O O O Si O O O O O O O Si O O Si Si O O Si O O Si O O Si O Si O Si O Si O O O Si O O O O O Si Si O O O Si O O O O Si O O Si O O O O O Si O Si O Si Si Si O O O O Hf O O O Hf Hf O Hf O Hf Hf O O Hf O O O O Hf O O O O Hf Hf O O O Hf O O Hf O O O O Hf O Hf Hf O O Hf Hf Hf O O O O O O O O O Hf O O Hf Hf Hf Hf O O O O Hf O O O O Al O O O O O O Ag Al Al O O Ag Al Al Al O O", "tags": "000101011001010100111011011100010111100000010000100101010111101011000101121212111112222212121112122222221121222112121211212212111121221211222111111111111111111111", "positions_angstrom": [[7.743, 0.365, 5.816], [9.655, 6.299, 8.435], [7.18, 1.645, 6.691], [9.262, 6.982, 11.572], [1.966, 5.513, 6.018], [2.343, 3.402, 9.858], [10.245, 7.582, 7.65], [3.159, 8.293, 9.883], [2.571, 1.063, 10.98], [6.762, 8.245, 5.622], [7.498, 1.3, 8.269], [2.011, 7.396, 10.501], [8.402, 5.485, 7.784], [6.176, 8.721, 12.599], [0.429, 5.288, 8.357], [8.134, 1.009, 13.865], [3.124, 0.401, 7.043], [3.268, 7.054, 7.781], [3.905, 0.376, 11.514], [8.98, 4.848, 15.867], [2.545, 4.932, 12.042], [9.973, 4.476, 6.065], [2.689, 3.954, 13.284], [3.936, 2.793, 13.421], [5.882, 6.712, 7.609], [8.008, 4.619, 12.834], [8.764, 8.508, 11.807], [7.116, 9.842, 10.299], [1.796, 0.036, 7.913], [5.55, 1.588, 6.492], [4.544, 6.226, 8.367], [3.958, 9.334, 10.936], [3.195, 3.532, 8.459], [9.33, 6.656, 9.974], [10.419, 2.744, 12.619], [7.044, 6.959, 17.55], [1.344, 2.983, 13.364], [1.057, 1.199, 8.807], [6.973, 10.341, 8.818], [4.412, 6.795, 5.482], [4.245, 4.676, 7.985], [9.366, 8.758, 5.63], [4.045, 2.17, 8.568], [2.881, 4.866, 14.584], [7.913, 9.271, 6.211], [8.308, 4.665, 6.387], [7.144, 5.593, 5.584], [2.264, 9.379, 8.958], [5.207, 1.323, 11.514], [2.872, 6.86, 6.203], [5.365, 10.351, 8.46], [10.303, 4.031, 16.173], [7.734, 9.245, 7.86], [4.448, 7.117, 9.752], [6.051, 6.814, 5.997], [0.252, 2.193, 11.126], [7.751, 3.126, 6.361], [7.411, 9.392, 11.816], [7.784, 0.308, 12.491], [9.452, 4.018, 12.404], [10.652, 6.768, 12.376], [1.903, 3.441, 7.447], [8.042, 6.107, 12.23], [0.908, 4.65, 6.924], [8.005, 4.682, 14.51], [0.816, 10.293, 16.798], [0.64, 10.018, 6.942], [0.274, 8.526, 6.45], [4.538, 0.976, 7.61], [1.542, 1.996, 10.16], [1.712, 7.989, 5.812], [9.524, 1.806, 13.608], [9.75, 6.803, 18.758], [3.123, 6.291, 21.632], [7.68, 3.0, 18.602], [11.096, 2.796, 21.426], [2.795, 7.542, 13.145], [3.124, 9.791, 21.635], [4.264, 2.659, 19.571], [5.993, 6.358, 19.283], [10.374, 8.977, 16.664], [9.916, 5.287, 19.848], [1.448, 10.567, 15.352], [4.59, 9.79, 23.033], [7.254, 1.047, 21.931], [8.369, 2.798, 21.634], [5.842, 6.296, 21.449], [7.254, 8.045, 21.931], [2.482, 4.808, 17.311], [5.885, 1.044, 23.406], [9.134, 6.478, 15.896], [8.7, 4.547, 23.45], [3.304, 9.234, 18.944], [10.244, 1.001, 17.262], [4.462, 7.545, 19.612], [8.367, 9.797, 21.636], [8.009, 9.708, 17.824], [4.59, 2.79, 23.033], [9.846, 2.795, 23.014], [11.139, 8.046, 23.38], [8.698, 1.048, 23.448], [11.095, 6.294, 21.426], [4.588, 6.29, 23.031], [5.841, 9.796, 21.45], [5.144, 9.248, 17.744], [3.229, 0.951, 14.934], [3.442, 8.04, 23.449], [7.418, 1.161, 19.721], [3.442, 4.54, 23.449], [5.885, 8.042, 23.406], [2.01, 1.04, 21.914], [1.884, 10.25, 18.006], [2.973, 6.15, 18.837], [2.01, 4.54, 21.911], [6.685, 3.838, 12.374], [3.441, 1.04, 23.454], [6.165, 5.728, 16.145], [9.846, 6.294, 23.013], [1.147, 3.315, 17.652], [7.506, 4.755, 19.797], [11.14, 4.542, 23.382], [4.874, 5.849, 17.605], [11.137, 1.045, 23.381], [5.885, 4.544, 23.407], [3.047, 7.764, 17.436], [5.842, 2.797, 21.45], [4.51, 0.495, 19.524], [4.797, 1.23, 15.987], [6.374, 9.919, 19.177], [3.854, 9.416, 15.248], [3.124, 2.789, 21.635], [8.883, 7.799, 17.346], [2.009, 8.041, 21.911], [9.845, 9.795, 23.014], [4.391, 8.54, 13.504], [8.368, 6.296, 21.634], [2.022, 7.918, 19.835], [7.567, 1.868, 16.869], [8.7, 8.045, 23.448], [7.254, 4.546, 21.932], [11.095, 9.795, 21.426], [7.086, 8.102, 19.859], [1.362, 4.91, 19.562], [2.43, 2.554, 16.134], [1.881, 6.549, 11.986], [5.718, 2.972, 18.3], [6.745, 1.935, 14.191], [5.232, 3.925, 15.778], [3.687, 10.509, 13.112], [8.375, 10.494, 15.079], [5.257, 7.284, 15.197], [0.791, 8.336, 14.254], [8.603, 0.459, 16.713], [3.408, 4.054, 15.986], [2.416, 2.411, 18.974], [4.195, 4.73, 19.773], [10.069, 10.634, 19.549], [5.625, 2.506, 12.74], [4.405, 8.288, 16.443], [6.097, 2.326, 15.915], [9.739, 3.542, 18.807], [7.767, 4.48, 16.958]]}, "run_times": ["melt and quench of 2 cells with the learned potential PET-MAD, 64 runs (162 atoms): 2,179 to 6,500 s each on 4 vCPUs (AMD EPYC, Intel Xeon).", "r²SCAN relaxation, 127 runs (162 atoms): 92 to 948 s each on 16 vCPUs (AMD EPYC, Intel Xeon).", "HSE06 single point, 4 runs (162 atoms): 328 to 1,134 s each on 16 vCPUs (AMD EPYC, Intel Xeon)."]}